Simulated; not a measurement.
{"formula": "Ru2ZrAl", "space_group": "Fm-3m", "property": "orbital make-up of the electronic states", "method": {"name": "r²SCAN, with Löwdin's projections of the states", "program": "our DFT code", "known_error": "In our tests on 61 crystals, our DFT code and VASP agreed within 0.05 eV on a centre and 1 point on a share nine times in ten, but another choice of orbitals often changes a share by 10 to 60% of itself, and typically moves a centre by 0.1 eV, or by 0.3 for an early metal's d and 0.7 for a metal's p."}, "notes": ["Our DFT code projects the states on free atoms' orbitals, made orthogonal by Löwdin's method, and our own script averages over energy, so counts and shares are approximate.", "A shell's centre is the mean energy of the middle 80% of its filled states, over all its element's atoms, and its marks are the means around their 10% and 90% points. Its count includes its share of the bonds, so a formally empty shell has one too.", "Energies are from the Fermi level, and states are counted down to −12 eV, or −17 for Zr 4d and Al 3p. A shell may have gaps between its marks, so its centre is a mean and needn't be a level. Weight in a distant band can pull a mark far out, and the centre too.", "Densities of states are of both spins, and are converged to about 5%, except beside narrow peaks and in dips. Those at the Fermi level are averaged over about 0.1 eV, so beside a steep edge they take in its tail.", "The rest of the states lies in shells that aren't named, such as most elements' outer s, or in no orbital, as between the atoms. Most metals' empty p shells aren't projected on, so their neighbours' counts and shares take in part of that weight."], "structure": {"cell": {"a": 6.256}, "sites": [["Ru", "8c", 0.25, 0.25, 0.25], ["Zr", "4a", 0, 0, 0], ["Al", "4b", 0.5, 0.5, 0.5]], "relaxed_in": "r²SCAN", "starting_structure": "a calculated one from the Materials Project"}, "values": {"filled_shells": {"Ru 4d": {"electrons_per_atom": 7.5, "centre_eV": -1.98, "lower_mark_eV": -3.9, "upper_mark_eV": -0.5}, "Zr 4d": {"electrons_per_atom": 2.9, "centre_eV": -2.5, "lower_mark_eV": -4.9, "upper_mark_eV": -0.6}, "Al 3p": {"electrons_per_atom": 2.1, "centre_eV": -2.99, "lower_mark_eV": -4.5, "upper_mark_eV": -0.8}}, "states_at_the_fermi_level_per_eV_per_atom": 0.82, "mean_states_per_eV_per_atom_in_ranges_from_the_fermi_level": {"−1.5 to 0 eV": 1.3, "−0.3 to 0 eV": 1.14, "0 to 0.3 eV": 0.57, "0 to 1.5 eV": 0.18}, "shares_at_the_fermi_level_percent": {"Ru 4d": 59, "Zr 4d": 16, "Al 3p": 11, "the rest": 14}, "states_at_the_fermi_level_per_eV_per_atom_of_its_element": {"Ru 4d": 0.96, "Zr 4d": 0.54, "Al 3p": 0.37}}, "ground_state": {"method": "r²SCAN", "program": "our DFT code", "energy_above_hull_meV_per_atom": 3, "magnetic_order": "none"}, "notes_on_the_results": {"notes": ["Within 1.5 eV of the Fermi level the density of states, per eV and atom and averaged over about 0.1 eV, is highest (1.72) at −1.15 eV. Unaveraged, it is under 0.002, as in a gap or a very light band, from about +0.98 to +1.28 eV."]}, "run_times": {"this_property": ["Our DFT code, r²SCAN single point with density of states (4 atoms, 10×10×10 k-mesh, 18×18×18 k-mesh for the density of states): 11 s on 4 vCPUs (AMD EPYC)."]}}